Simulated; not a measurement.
{"series": "Loss of L from Cu(nacnac)L as a neutral molecule, in the gas", "what_changes": "the ligand L", "about": "These values are gathered from the members' own records, and the series may have further members that aren't given here. A pair of members is compared in the methods that have both. The methods disagree on it if two put it in opposite orders, each by more than any stated margin, and it's otherwise too close to tell if one is within that margin. Signs are counted likewise. A percentage is null where the mean size is within the margin. Agreement between methods doesn't show that they're right.", "quantities": [{"quantity": "the reaction's enthalpy at 298 K, in kJ/mol", "methods_and_checks": ["Single points, in Gaussian bases, on PBE0-D3(BJ) structures, with shared vibrational and spin–orbit terms. CCSD(T) is in a triple-zeta basis, with MP2's correction to quadruple zeta. A member may never have been made. The check that follows covers only the members that are marked as within it. On 25 measured binding enthalpies of neutral ligands (mostly CO on transition metals, and amines and ethers on group 13), ωB97M-V is off by a mean of 13 kJ/mol (12%), and misses the marks that were set beforehand."], "members": [{"member": "Cu(nacnac)(C2H4) (L = C2H4, ethylene)", "note": "It's within the check.", "ωB97M-V": 126.5, "PBE0-D3(BJ)": 139.2, "r²SCAN-D4": 165.0, "ωB97M(2)": 145.9, "CCSD(T)": 137.4}, {"member": "Cu(nacnac)(vtms) (L = vtms, vinyltrimethylsilane)", "note": "It's within the check.", "ωB97M-V": 134.8, "PBE0-D3(BJ)": 146.6, "r²SCAN-D4": 171.9, "ωB97M(2)": 156.0, "CCSD(T)": 150.8}, {"member": "Cu(nacnac)(C2Me2) (L = C2Me2, 2-butyne)", "note": "It's within the check.", "ωB97M-V": 112.1, "PBE0-D3(BJ)": 124.5, "r²SCAN-D4": 150.0, "ωB97M(2)": 130.3, "CCSD(T)": 123.5}, {"member": "Cu(nacnac)(CO) (L = CO, carbonyl)", "note": "It's within the check.", "ωB97M-V": 117.8, "PBE0-D3(BJ)": 140.9, "r²SCAN-D4": 178.5, "ωB97M(2)": 152.6, "CCSD(T)": 126.0}, {"member": "Cu(nacnac)(N2) (L = N2, dinitrogen)", "note": "It's within the check.", "ωB97M-V": 41.8, "PBE0-D3(BJ)": 62.0, "r²SCAN-D4": 93.1, "ωB97M(2)": 66.9, "CCSD(T)": 47.2}, {"member": "Cu(nacnac)(CNMe) (L = CNMe, methyl isocyanide)", "note": "It's within the check.", "ωB97M-V": 129.5, "PBE0-D3(BJ)": 148.3, "r²SCAN-D4": 178.0, "ωB97M(2)": 160.1, "CCSD(T)": 138.2}, {"member": "Cu(nacnac)(PF3) (L = PF3, trifluorophosphine)", "note": "It's within the check.", "ωB97M-V": 114.0, "PBE0-D3(BJ)": 126.5, "r²SCAN-D4": 153.9, "ωB97M(2)": 138.8, "CCSD(T)": 116.9}, {"member": "Cu(nacnac)(PH3) (L = PH3, phosphine)", "note": "It's within the check.", "ωB97M-V": 101.0, "PBE0-D3(BJ)": 111.5, "r²SCAN-D4": 129.1, "ωB97M(2)": 119.1, "CCSD(T)": 99.8}, {"member": "Cu(nacnac)(PMe3) (L = PMe3, trimethylphosphine)", "note": "It's within the check.", "ωB97M-V": 135.2, "PBE0-D3(BJ)": 144.7, "r²SCAN-D4": 160.9, "ωB97M(2)": 153.4, "CCSD(T)": 136.4}, {"member": "Cu(nacnac)(PEt3) (L = PEt3, triethylphosphine)", "note": "It's within the check.", "ωB97M-V": 144.6, "PBE0-D3(BJ)": 154.0, "r²SCAN-D4": 169.1, "ωB97M(2)": 162.3}, {"member": "Cu(nacnac)(NH3) (L = NH3, ammine)", "note": "It's within the check.", "ωB97M-V": 69.9, "PBE0-D3(BJ)": 70.1, "r²SCAN-D4": 73.6, "ωB97M(2)": 73.6, "CCSD(T)": 66.8}, {"member": "Cu(nacnac)(NMe3) (L = NMe3, trimethylamine)", "note": "It's within the check.", "ωB97M-V": 78.8, "PBE0-D3(BJ)": 75.1, "r²SCAN-D4": 81.4, "ωB97M(2)": 85.5, "CCSD(T)": 86.6}, {"member": "Cu(nacnac)(py) (L = py, pyridine)", "note": "It's within the check.", "ωB97M-V": 83.2, "PBE0-D3(BJ)": 93.6, "r²SCAN-D4": 116.9, "ωB97M(2)": 100.7, "CCSD(T)": 91.2}, {"member": "Cu(nacnac)(NCMe) (L = NCMe, acetonitrile)", "note": "It's within the check. ", "ωB97M-V": 72.2, "PBE0-D3(BJ)": 86.1, "ωB97M(2)": 91.4, "CCSD(T)": 76.1}, {"member": "Cu(nacnac)(OH2) (L = OH2, aqua)", "note": "It's within the check.", "ωB97M-V": 29.8, "PBE0-D3(BJ)": 27.3, "r²SCAN-D4": 30.7, "ωB97M(2)": 27.5, "CCSD(T)": 25.7}, {"member": "Cu(nacnac)(thf) (L = thf, tetrahydrofuran)", "note": "It's within the check.", "ωB97M-V": 46.9, "PBE0-D3(BJ)": 42.3, "r²SCAN-D4": 47.7, "ωB97M(2)": 47.8, "CCSD(T)": 51.2}, {"member": "Cu(nacnac)(SMe2) (L = SMe2, dimethyl sulfide)", "note": "It's within the check.", "ωB97M-V": 89.9, "PBE0-D3(BJ)": 97.9, "r²SCAN-D4": 111.3, "ωB97M(2)": 103.3, "CCSD(T)": 89.5}]}, {"quantity": "the length of the bond that breaks, in Å", "methods_and_checks": ["Relaxed in PBE0-D3(BJ), in the DFT code. On 33 measured gas-phase bond lengths, PBE0-D3(BJ) is off by a mean of 0.009 Å (0.5%), and passes the marks that were set beforehand."], "members": [{"member": "Cu(nacnac)(CO) (L = CO, carbonyl)", "PBE0-D3(BJ)": 1.768}, {"member": "Cu(nacnac)(N2) (L = N2, dinitrogen)", "PBE0-D3(BJ)": 1.807}, {"member": "Cu(nacnac)(CNMe) (L = CNMe, methyl isocyanide)", "PBE0-D3(BJ)": 1.796}, {"member": "Cu(nacnac)(PF3) (L = PF3, trifluorophosphine)", "PBE0-D3(BJ)": 2.062}, {"member": "Cu(nacnac)(PH3) (L = PH3, phosphine)", "PBE0-D3(BJ)": 2.121}, {"member": "Cu(nacnac)(PMe3) (L = PMe3, trimethylphosphine)", "PBE0-D3(BJ)": 2.135}, {"member": "Cu(nacnac)(PEt3) (L = PEt3, triethylphosphine)", "PBE0-D3(BJ)": 2.14}, {"member": "Cu(nacnac)(NH3) (L = NH3, ammine)", "PBE0-D3(BJ)": 2.006}, {"member": "Cu(nacnac)(NMe3) (L = NMe3, trimethylamine)", "PBE0-D3(BJ)": 2.047}, {"member": "Cu(nacnac)(py) (L = py, pyridine)", "PBE0-D3(BJ)": 1.91}, {"member": "Cu(nacnac)(NCMe) (L = NCMe, acetonitrile)", "PBE0-D3(BJ)": 1.831}, {"member": "Cu(nacnac)(OH2) (L = OH2, aqua)", "PBE0-D3(BJ)": 2.133}, {"member": "Cu(nacnac)(thf) (L = thf, tetrahydrofuran)", "PBE0-D3(BJ)": 2.113}, {"member": "Cu(nacnac)(SMe2) (L = SMe2, dimethyl sulfide)", "PBE0-D3(BJ)": 2.146}]}]}